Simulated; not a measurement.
{"formula": "Sc6Sb5As", "space_group": "C2/m", "property": "optical response and colour of a metal", "method": {"name": "r²SCAN", "program": "dft", "known_error": "In our tests on 21 metals, its reflectance near 633 nm missed the measured one by 4 percentage points in the median, but by 19 to 28 in copper, TiN and AuAl₂, and in an earlier test by 38 in VN."}, "notes": ["The spectrum is that of independent particles, without local fields or spin–orbit coupling. The free electrons' damping isn't calculated, but taken as 0.1 eV. The transitions between bands are smeared by 0.1 eV, and their lifetimes, which would smooth peaks and dips, are left out.", "A reflectance is a flat surface's at normal incidence, and the colour is that of its mirror reflection in daylight. They and ε are means over polarisations. The film is free-standing and has that mean ε, and the sunlight is AM1.5G. The sphere is far smaller than the wavelength, and a value for a range is a mean over photon energy.", "The lowest plasmon is taken as the first energy at which ε₁ rises through zero with an ε₂ under 2, or under 5 if that zero is sharp. The strongest peak of energy loss can lie far higher. Over 8 eV ε₁ often grazes zero, so the plasmon can be many eV wide, and another zero could have counted. Its energy hasn't been tested against measurement."], "structure": {"cell": {"a": 7.125, "b": 12.324, "c": 7.126, "beta": 109.48}, "sites": [["Sc", "4i", 0.2623, 0, 0.7462], ["Sc", "8j", 0.2401, 0.3399, 0.7409], ["Sb", "2a", 0, 0, 0], ["Sb", "4g", 0, 0.3286, 0], ["Sb", "4h", 0, 0.1656, 0.5], ["As", "2d", 0, 0.5, 0.5]], "relaxed_in": "r²SCAN", "starting_structure": "a calculated one from the Alexandria database"}, "values": {"unscreened_plasma_energy_of_free_electrons_eV": 2.64, "polarisation_of_plasmon_and_onset": "none, as they are those of the mean ε", "lowest_plasmon_eV": 15.86, "interband_onset_eV": null, "reflectance_percent": {"450 nm": 45, "550 nm": 43, "633 nm": 44, "650 nm": 44}, "permittivity_at_633_nm": {"ε1": 8.1, "ε2": 16}, "interband_ε2": {"0.5 eV": 4.4, "0.75 eV": 3.6, "1 eV": 14, "1.25 eV": 17, "1.5 eV": 17, "2 eV": 15, "3 eV": 14, "5 eV": 7.3}, "colour_CIELAB": {"L*": 72, "a*": 2, "b*": -1, "C*": 2}, "sunlight_absorbed_by_an_opaque_piece_percent": 56, "daylight_through_a_10_nm_film_percent": 29, "width_of_hyperbolic_range_eV": 0.0, "absorption_of_a_small_sphere_in_water_um2_per_um3": {"400 to 700 nm": 13, "700 to 1350 nm": 4.4}, "mean_interband_ε2_from_800_to_2500_nm": 11}, "ground_state": {"method": "r²SCAN", "program": "dft", "energy_above_hull_meV_per_atom": 16, "magnetic_order": "none"}, "notes_on_the_results": {"notes": ["The mean ε₁ first rises through zero at 0.59 eV, but with an ε₂ of 5.8 that is too damped to count as a plasmon. The lowest zero that is sharp, or has little loss, is the plasmon at 15.86 eV.", "Up to 8 eV, the mean ε₂ of the transitions between bands has local peaks of 17 at 1.4 eV, 8.3 at 6.1 eV and 5.7 at 7.4 eV. It is already over 1 at 0.3 eV, the lowest energy that is looked at, so no onset is given. A clear window, in which it stays under 1 just above the plasmon, is looked for only where the plasmon lies under 5 eV.", "Between 0.5 and 5 eV, a small sphere of it in water absorbs with its most prominent peak at 0.57 eV, where its cross-section for each volume is 8.9 μm² per μm³ and ε is −1.7 + 6.3i for the polarisation that absorbs most. By 5 eV that cross-section has risen further, to 65. The sphere's plasmon needs ε₁ near −3.5 and a small ε₂.", "From 3.79 eV to 3.85 eV, ε₁ is negative for one polarisation and positive for another. But to count as hyperbolic it has to be larger in size than ε₂ in both, and no such range is 0.05 eV wide. Within that stretch it comes nearest at 3.82 eV, where ε is −0.31 + 13i along a and 0.26 + 13i perpendicular to the ab plane."]}, "run_times": {"this_property": ["r²SCAN single point with independent-particle optics (12 atoms, 6×6×6 k-mesh, 192 bands, k·p interpolation between the k-points): 74 s on 16 vCPUs (AMD EPYC)."]}}